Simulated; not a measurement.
{"formula": "Sr3MgRh3", "space_group": "Cmcm", "property": "surface energy and work function", "of": {"face": "(0 0 1)", "termination": "half a plane of SrRh, with Sr at 1.99 Å beneath it as cut"}, "method": {"name": "r²SCAN on a slab", "program": "dft", "known_error": "In our r²SCAN tests, work functions were 0.2 eV too low on average and up to 0.7 (37 faces of 16 crystals), and five elements' mean surface energies within 21% of measurement; compounds' are untested."}, "notes": ["The surface stress is rough: in our test on one face of a metal, it went from 0.8 to 1.9 N/m with the mesh and the thickness.", "The cut leaves half of one plane on each side, and a face that ends in a whole plane can have very different values.", "The cut breaks 20.3 Sr–Rh (3.15 to 3.48 Å), 16.3 Sr–Sr (3.70 to 3.97 Å), 4.1 Rh–Rh (2.61 Å) and 4.1 Sr–Mg (3.51 Å) bonds per nm², for the two new faces together.", "The slab is bare and stoichiometric. A learned potential (PET-OMat) chose its cut and starting positions, from which r²SCAN relaxed it, with its middle held. A reconstruction may have been missed, and no other thickness was tried."], "structure": {"cell": {"a": 4.423, "b": 11.119, "c": 14.041}, "sites": [["Sr", "4c", 0, 0.0021, 0.25], ["Sr", "8f", 0, 0.2831, 0.1085], ["Mg", "4a", 0, 0, 0], ["Rh", "4c", 0, 0.6892, 0.25], ["Rh", "8f", 0, 0.4293, 0.5895]], "relaxed_in": "r²SCAN", "starting_structure": "a calculated one from the Alexandria database", "slab": {"atoms": 28, "thickness_A": 14.0, "surface_cell": {"a": 4.42, "b": 11.12, "gamma": 90.0}}}, "values": {"surface_energy_J_per_m2": 1.0, "work_function_eV": 2.87, "tensile_surface_stress_averaged_over_directions_N_per_m": -0.4, "outer_atoms_move_out_from_slab_middle_A": {"Sr": 0.14, "Rh": -0.45}}, "ground_state": {"method": "r²SCAN", "program": "dft", "energy_above_hull_meV_per_atom": 0, "magnetic_order": "none"}, "notes_on_the_results": {"notes": ["Another cut of this face gives 0.88 J/m², as the mean of its two sides."]}, "run_times": {"this_property": ["The learned potential PET-OMat, first guess at the structure, which DFT may not use (14 atoms): 12 s on 4 vCPUs (AMD EPYC).", "The learned potential PET-OMat, screening and relaxations of candidate slabs, 3 runs (at most 112 atoms): from 37 s (1 face) to 9.1 min (14 faces) on 16 vCPUs, summing to 10 min.", "r²SCAN relaxation in a fixed cell, 4 runs (cell with vacuum): from 43 s (28 atoms, 27 k-points, 5 steps) to 2.7 min (70 atoms, 12 k-points, 8 steps) on 16 vCPUs (Intel Xeon), summing to 5.3 min.", "r²SCAN single point, 8 runs: from 34 s (14 atoms, 845 k-points) to 2.8 min (70 atoms, 20 k-points, cell with vacuum) on 16 vCPUs (Intel Xeon), summing to 9.3 min.", "Together these used 6.7 vCPU-hours.", "These runs were for 4 cuts of its faces together."]}}